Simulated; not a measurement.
{"formula": "BaSn2Ge2", "space_group": "I4/mmm", "property": "orbital make-up of the electronic states", "method": {"name": "r²SCAN, with Löwdin's projections of the states", "program": "our DFT code", "known_error": "In our tests on 61 crystals, our DFT code and VASP agreed within 0.05 eV on a centre and 1 point on a share nine times in ten, but another choice of orbitals often changes a share by 10 to 60% of itself, and typically moves a centre by 0.1 eV, or by 0.3 for an early metal's d and 0.7 for a metal's p."}, "notes": ["Our DFT code projects the states on free atoms' orbitals, made orthogonal by Löwdin's method, and our own script averages over energy, so counts and shares are approximate.", "A shell's centre is the mean energy of the middle 80% of its filled states, over all its element's atoms, and its marks are the means around their 10% and 90% points. Its count includes its share of the bonds, so a formally empty shell has one too.", "Energies are from the Fermi level, and states are counted down to −17 eV. A shell may have gaps between its marks, so its centre is a mean and needn't be a level. Weight in a distant band can pull a mark far out, and the centre too.", "Densities of states are of both spins, and are converged to about 5%, except beside narrow peaks and in dips. Those at the Fermi level are averaged over about 0.1 eV, so beside a steep edge they take in its tail.", "The rest of the states lies in shells that aren't named, such as most elements' outer s, or in no orbital, as between the atoms. Most metals' empty p shells aren't projected on, so their neighbours' counts and shares take in part of that weight.", "The empty d shell of Ba is projected on for the shares, and not for the counts.", "The d shell of Ba is wide enough to take in part of the neighbours' states, so its weight at the Fermi level can be too high.", "These states are calculated without spin–orbit coupling, which would split Ba 5p and Sn 5p."], "values": {"filled_shells": {"Ba 5p": {"electrons_per_atom": 6.0, "centre_eV": -14.47, "lower_mark_eV": -14.5, "upper_mark_eV": -14.3}, "Sn 5s": {"electrons_per_atom": 1.6, "centre_eV": -6.98, "lower_mark_eV": -10.6, "upper_mark_eV": -1.8}, "Sn 5p": {"electrons_per_atom": 2.6, "centre_eV": -3.32, "lower_mark_eV": -9.3, "upper_mark_eV": -0.6}, "Ge 4s": {"electrons_per_atom": 1.6, "centre_eV": -8.09, "lower_mark_eV": -10.8, "upper_mark_eV": -1.9}, "Ge 4p": {"electrons_per_atom": 2.8, "centre_eV": -3.4, "lower_mark_eV": -7.9, "upper_mark_eV": -0.9}}, "states_at_the_fermi_level_per_eV_per_atom": 0.35, "mean_states_per_eV_per_atom_in_ranges_from_the_fermi_level": {"−1.5 to 0 eV": 0.43, "−0.3 to 0 eV": 0.37, "0 to 0.3 eV": 0.35, "0 to 1.5 eV": 0.53}, "shares_at_the_fermi_level_percent": {"Sn 5p": 30, "Ge 4p": 27, "Ba 5d": 21, "Sn 5s": 8, "Ge 4s": 8, "the rest": 6}, "states_at_the_fermi_level_per_eV_per_atom_of_its_element": {"Ba 5d": 0.38, "Sn 5s": 0.072, "Sn 5p": 0.26, "Ge 4s": 0.068, "Ge 4p": 0.24}}, "structure": {"cell": {"a": 5.045, "c": 11.244}, "sites": [["Ba", "2a", 0, 0, 0], ["Sn", "4d", 0, 0.5, 0.25], ["Ge", "4e", 0, 0, 0.3757]], "relaxed_in": "r²SCAN", "starting_structure": "a calculated one from the Alexandria database"}, "ground_state": {"method": "r²SCAN", "program": "our DFT code", "energy_above_hull_meV_per_atom": 161, "magnetic_order": "none"}, "notes_on_the_results": {"notes": ["Within 1.5 eV of the Fermi level the density of states, per eV and atom and averaged over about 0.1 eV, is highest (0.88) at the upper end of that range. Within 1.5 eV of the Fermi level it is lowest (0.26) at −1.45 eV."]}, "run_times": {"this_property": ["Our DFT code, r²SCAN single point with density of states, 2 runs (5 atoms, 8×8×8 k-mesh, 14×14×14 k-mesh for the density of states): 32 to 42 s each on 4 vCPUs.", "Of these, the runs added for the analysis of the shells (methods run: r²SCAN) used 2.1 vCPU-minutes.", "Of these, the runs added for the analysis of the Fermi level (methods run: r²SCAN) used 2.8 vCPU-minutes.", "A calculation may also rest on runs that weren't added for it."]}}